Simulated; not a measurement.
{"formula": "SrGdAgTe2Se", "space_group": "Cmcm", "property": "orbital make-up of the electronic states", "method": {"name": "r²SCAN+rVV10, with Löwdin's projections of the states", "program": "our DFT code", "known_error": "In our tests on 61 crystals, our DFT code and VASP agreed within 0.05 eV on a centre and 1 point on a share nine times in ten, but another choice of orbitals often changes a share by 10 to 60% of itself, and typically moves a centre by 0.1 eV, or by 0.3 for an early metal's d and 0.7 for a metal's p."}, "notes": ["Our DFT code projects the states on free atoms' orbitals, made orthogonal by Löwdin's method, and our own script averages over energy, so counts and shares are approximate.", "A shell's centre is the mean energy of the middle 80% of its filled states, over all its element's atoms, and its marks are the means around their 10% and 90% points. Its count includes its share of the bonds, so a formally empty shell has one too.", "r²SCAN puts Gd's filled 4f states about 3 eV too high, and its empty ones too low.", "Energies are from the valence-band top, and states are counted down to −12 eV, or −17 for Gd 5d, Te 5s, Te 5p and Se 4p. A shell may have gaps between its marks, so its centre is a mean and needn't be a level. Weight in a distant band can pull a mark far out, and the centre too.", "The shares of the highest filled and the lowest empty state are means over any states that are degenerate with them. Those within 0.3 eV can differ, since a flatter band nearby can outweigh that state.", "The rest of the states lies in shells that aren't named, such as most elements' outer s, or in no orbital, as between the atoms. Most metals' empty p shells aren't projected on, so their neighbours' counts and shares take in part of that weight.", "The empty d shell of Sr is projected on for the shares, and not for the counts.", "The d shells of Sr and Gd are wide enough to take in part of the neighbours' states, so their weight in the filled states can be too high.", "These states are calculated without spin–orbit coupling, which would split Gd 4f, Se 4p and Te 5p.", "The remaining notes are on the crystal's structure and ground state.", "The gap in r²SCAN+rVV10 is typically 20 to 30% too narrow, by our tests.", "With spin–orbit coupling a gap in r²SCAN+rVV10 is usually too narrow, so it needn't be nearer the real one than the gap without.", "r²SCAN+rVV10 can choose the wrong magnetic order, or give one to a crystal that really has none."], "caution": "The crystal's structure or ground state is in some doubt; see the notes after the results.", "values": {"filled_shells": {"Ag 4d": {"electrons_per_atom": 9.8, "centre_eV": -4.26, "lower_mark_eV": -4.9, "upper_mark_eV": -2.2}, "Gd 5d": {"electrons_per_atom": 1.9, "centre_eV": null, "lower_mark_eV": null, "upper_mark_eV": -1.0}, "Gd 4f": {"electrons_per_atom": 7.1, "centre_eV": -5.33, "lower_mark_eV": -5.4, "upper_mark_eV": -5.3}, "Te 5s": {"electrons_per_atom": 1.8, "centre_eV": -10.64, "lower_mark_eV": -11.0, "upper_mark_eV": -8.7}, "Te 5p": {"electrons_per_atom": 4.9, "centre_eV": -2.06, "lower_mark_eV": -4.1, "upper_mark_eV": -0.7}, "Se 4p": {"electrons_per_atom": 4.9, "centre_eV": -2.84, "lower_mark_eV": -4.8, "upper_mark_eV": -1.0}}, "shares_within_0.3_eV_of_the_valence_band_top_percent": {"Te 5p": 61, "Se 4p": 19, "Ag 4d": 9, "Gd 5d": 3, "Gd 4f": 3, "Sr 4d": 1, "the rest": 3}, "shares_within_0.3_eV_of_the_conduction_band_bottom_percent": {"Gd 5d": 63, "Sr 4d": 14, "Te 5p": 7, "Gd 4f": 6, "Se 4p": 2, "Ag 4d": 1, "the rest": 6}, "shares_of_the_highest_filled_state_percent": {"Te 5p": 61, "Se 4p": 24, "Ag 4d": 9, "Gd 4f": 4, "the rest": 1}, "shares_of_the_lowest_empty_state_percent": {"Gd 5d": 64, "Sr 4d": 19, "Te 5p": 4, "Ag 4d": 3, "Se 4p": 3, "the rest": 7}}, "structure": {"cell": {"a": 4.387, "b": 14.508, "c": 10.86}, "sites": [["Ag", "4c", 0, 0.4772, 0.25], ["Sr", "4c", 0, 0.7379, 0.25], ["Gd", "4a", 0, 0, 0], ["Te", "8f", 0, 0.3533, 0.0565], ["Se", "4c", 0, 0.0819, 0.25]], "relaxed_in": "r²SCAN+rVV10", "starting_structure": "a calculated one from the Open Quantum Materials Database"}, "ground_state": {"method": "r²SCAN+rVV10", "program": "our DFT code", "energy_above_hull_meV_per_atom": 16, "magnetic_order": "antiferromagnetic", "kind_of_order_is_decided_in_this_method": false}, "notes_on_the_results": {"notes": ["Part of Gd 5d lies far down, among the s bands, which pull its lower mark down to −9.5 eV, and can pull its centre too, which comes out at −3.02 eV, so neither is given as a value.", "The remaining notes are on the crystal's structure and ground state.", "The magnetic order is undecided, since the lowest states are too close to rank with confidence.", "The gap depends on the order: in r²SCAN+rVV10 and on the same k-points, another state, with a net moment of 7.0 μB per formula unit, has a gap that is 0.24 eV narrower.", "The ground state's band edges weren't searched for again with spin–orbit coupling, so its gap with that may be too wide."]}, "run_times": {"this_property": ["Our DFT code, r²SCAN+rVV10 single point with density of states, 2 runs (24 atoms, 54 k-points, 260-point k-mesh for the density of states, spin-polarised): 3.6 to 4.1 min each on 16 vCPUs (Intel Xeon).", "Of these, the runs added for the analysis of the shells (methods run: r²SCAN+rVV10) used 57 vCPU-minutes.", "Of these, the runs added for the analysis of the band edges (methods run: r²SCAN+rVV10) used 65 vCPU-minutes.", "A calculation may also rest on runs that weren't added for it."]}}